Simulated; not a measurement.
{"formula": "Ca5Si2Bi", "space_group": "I4/mcm", "property": "orbital make-up of the electronic states", "method": {"name": "r²SCAN, with Löwdin's projections of the states", "program": "our DFT code", "known_error": "In our tests on 61 crystals, our DFT code and VASP agreed within 0.05 eV on a centre and 1 point on a share nine times in ten, but another choice of orbitals often changes a share by 10 to 60% of itself, and typically moves a centre by 0.1 eV, or by 0.3 for an early metal's d and 0.7 for a metal's p."}, "notes": ["Our DFT code projects the states on free atoms' orbitals, made orthogonal by Löwdin's method, and our own script averages over energy, so counts and shares are approximate.", "A shell's centre is the mean energy of the middle 80% of its filled states, over all its element's atoms, and its marks are the means around their 10% and 90% points. Its count includes its share of the bonds, so a formally empty shell has one too.", "Energies are from the valence-band top, and states are counted down to −17 eV. A shell may have gaps between its marks, so its centre is a mean and needn't be a level. Weight in a distant band can pull a mark far out, and the centre too.", "The shares of the highest filled and the lowest empty state are means over any states that are degenerate with them. Those within 0.3 eV can differ, since a flatter band nearby can outweigh that state.", "The rest of the states lies in shells that aren't named, such as most elements' outer s, or in no orbital, as between the atoms. Most metals' empty p shells aren't projected on, so their neighbours' counts and shares take in part of that weight.", "The empty d shell of Ca is projected on for the shares, and not for the counts.", "The d shell of Ca is wide enough to take in part of the neighbours' states, so its weight in the filled states can be too high.", "These states are calculated without spin–orbit coupling, which would split Bi 6p.", "The remaining notes are on the crystal's structure and ground state.", "Without spin–orbit coupling, the gap in r²SCAN of a compound of Pb, Bi or Po can be far wider than the real one, as it is in PbTe and Bi₂Te₃.", "r²SCAN can choose the wrong magnetic order, or give one to a crystal that really has none."], "caution": "The crystal's structure or ground state is in some doubt; see the notes after the results.", "structure": {"cell": {"a": 7.811, "c": 14.899}, "sites": [["Ca", "4c", 0, 0, 0], ["Ca", "16l", 0.1698, 0.6698, 0.1381], ["Si", "8h", 0.3859, 0.8859, 0], ["Bi", "4a", 0, 0, 0.25]], "relaxed_in": "r²SCAN", "starting_structure": "a calculated one from the Alexandria database"}, "values": {"filled_shells": {"Si 3p": {"electrons_per_atom": 4.1, "centre_eV": -1.99, "lower_mark_eV": -4.1, "upper_mark_eV": -0.8}, "Bi 6s": {"electrons_per_atom": 1.8, "centre_eV": -11.07, "lower_mark_eV": -11.1, "upper_mark_eV": -10.2}, "Bi 6p": {"electrons_per_atom": 4.9, "centre_eV": -2.56, "lower_mark_eV": -3.5, "upper_mark_eV": -1.6}}, "shares_within_0.3_eV_of_the_valence_band_top_percent": {"Ca 3d": 56, "Bi 6p": 9, "Si 3p": 5, "Bi 6s": 1, "the rest": 30}, "shares_within_0.3_eV_of_the_conduction_band_bottom_percent": {"Ca 3d": 62, "Si 3p": 5, "Bi 6p": 2, "Bi 6s": 1, "the rest": 31}, "shares_of_the_highest_filled_state_percent": {"Ca 3d": 61, "Bi 6p": 8, "Si 3p": 5, "the rest": 26}, "shares_of_the_lowest_empty_state_percent": {"Ca 3d": 75, "Si 3p": 2, "the rest": 23}}, "ground_state": {"method": "r²SCAN", "program": "our DFT code", "energy_above_hull_meV_per_atom": 0, "magnetic_order": "antiferromagnetic"}, "notes_on_the_results": {"notes": ["The remaining notes are on the crystal's structure and ground state.", "Each spin is spread over several atoms or lies between them. The spin density's absolute value adds up to 0.85 μB per formula unit, and the moments within atomic spheres, without their signs, to 0.18. The state that counts as parallel spins has a net moment of 0.94 μB per formula unit.", "The ground state's band edges weren't searched for again with spin–orbit coupling, so its gap with that may be too wide."]}, "run_times": {"this_property": ["Our DFT code, r²SCAN single point with density of states, 4 runs (32 atoms, 5×5×5 k-mesh, 8×8×8 k-mesh for the density of states, spin-polarised): 17 to 33 min each on 16 vCPUs (Intel Xeon), summing to 94 min.", "Our DFT code, r²SCAN single point with density of states, out of memory, 2 runs (32 atoms, 5×5×5 k-mesh, 8×8×8 k-mesh for the density of states, spin-polarised): 4 to 19 s each on 32 vCPUs (Intel Xeon).", "Together these used 25 vCPU-hours.", "Of these, the runs added for the analysis of the shells (methods run: r²SCAN) used 14 vCPU-hours.", "A calculation may also rest on runs that weren't added for it."]}}